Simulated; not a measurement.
{"formula": "Nd10OSe14", "space_group": "I4_1/acd", "property": "relaxed structure and ground state", "method": {"name": "vdW-DF-cx", "program": "VASP 6.6.1", "in_general": "The crystal is relaxed with density functional theory in VASP, a plane-wave PAW code, using vdW-DF-cx, a nonlocal van der Waals functional, with spin. DFT starts from a learned potential's guess (PET-MAD or PET-OMat) where that lies near the starting structure, and from the starting structure too where the guess goes far. A few collinear magnetic orders are tried wherever a moment survives, and the relaxation keeps the starting symmetry unless such an order lowers it. All this is at 0 K, for perfectly ordered crystals, without zero-point energy, spin–orbit coupling or a Hubbard U. VASP gives the energies, forces and stresses, and our own optimiser moves the atoms and the cell, with the stress corrected for the finite cutoff.", "caveats": ["Holding 4f in the core can leave false steps in formation energy against La and Lu, which keep it in the valence. We haven't measured them in vdW-DF-cx. A frozen 4f shell overstates the lanthanides' contraction. In our r²SCAN tests against measured cells, insulators' volumes were typically 2% too large with Pr or Nd and 1 to 2% too small with Dy to Tm, against 0.5% too large with Y, La or Lu.", "Our PAW files hold the 4f electrons of Nd in the core, as those of a trivalent ion, so its 4f moments and levels are left out unless a method treats that shell by name."]}, "notes": ["Nd is calculated as trivalent, with its 4f electrons held in the core, so their moment and levels are left out.", "Holding 4f in the core can leave false steps in formation energy against La and Lu, which keep it in the valence. We haven't measured them in vdW-DF-cx. A frozen 4f shell overstates the lanthanides' contraction. In our r²SCAN tests against measured cells, insulators' volumes were typically 2% too large with Pr or Nd and 1 to 2% too small with Dy to Tm, against 0.5% too large with Y, La or Lu."], "structure": {"origin_choice": 2, "cell": {"a": 15.568, "c": 20.549}, "sites": [["Nd", "16f", 0.1326, 0.3826, 0.125], ["Nd", "32g", 0.0038, 0.121, 0.8099], ["Nd", "32g", 0.1312, 0.0263, 0.0476], ["O", "8a", 0, 0.25, 0.375], ["Se", "16e", 0.3568, 0, 0.25], ["Se", "32g", 0.0211, 0.1189, 0.5015], ["Se", "32g", 0.0393, 0.0707, 0.1716], ["Se", "32g", 0.1579, 0.0698, 0.9077]], "relaxed_in": "vdW-DF-cx", "starting_structure": "a measured one from the Crystallography Open Database", "before_relaxation": {"space_group": "I4_1/acd", "origin_choice": 2, "cell": {"a": 15.598, "c": 20.629}, "sites": [["Nd", "16f", 0.1338, 0.3838, 0.125], ["Nd", "32g", 0.0046, 0.1208, 0.8093], ["Nd", "32g", 0.1296, 0.0269, 0.0474], ["O", "8a", 0, 0.25, 0.375], ["Se", "16e", 0.354, 0, 0.25], ["Se", "32g", 0.0225, 0.1188, 0.5024], ["Se", "32g", 0.0388, 0.0706, 0.1716], ["Se", "32g", 0.157, 0.0711, 0.9073]]}}, "values": {"volume_Å3_per_atom": 24.9, "density_g_per_cm3": 6.84, "formation_energy_eV_per_atom": -2.062, "band_gap_eV": 1.35, "least_direct_gap_eV": 1.38, "magnetic_order_without_4f_moments": "none"}, "measured": ["The calculation began from the structure of COD 1508489 (Weber et al., Crystals, 2012, doi:10.3390/cryst2031136)."], "notes_on_the_results": {"notes": ["Relaxed Nd₁₀OSe₁₄: space group I4_1/acd, 100 atoms in the primitive cell, 24.90 Å³ per atom, 6.84 g/cm³", "Neighbours: Nd1 has 8 Se at 2.93 to 3.16 Å. Nd2 has 1 O at 2.41 Å and 7 Se at 2.89 to 3.39 Å [1 more Se at 3.96 Å]. Nd3 has 8 Se (7 at 2.93 to 3.03 and 1 at 3.48 Å) and 1 Nd at 3.78 Å. O has 4 Nd at 2.41 Å. Se1 has 6 Nd (2 at 2.95, 2 at 3.13 and 2 at 3.16 Å). Se2 has 5 Nd at 2.89 to 3.39 Å. Se3 has 5 Nd at 2.93 to 3.08 Å. Se4 has 6 Nd at 2.98 to 3.48 Å.", "Formation energy: −2.062 eV per atom, from double hcp Nd (space group P6_3/mmc), O₂ molecules and trigonal Se (space group P3_121).", "Magnetism: no moments survive from a start with parallel spins. Nd's 4f moment is left out, since its 4f electrons are held in the core.", "Band gap (vdW-DF-cx): 1.35 eV, indirect, from Γ to a point near k = (0, 0, 0.33). At their nearest, the two edges' k-points lie 0.10 Å⁻¹ apart. The least direct gap is 1.38 eV, at Γ. Here k is in the reciprocal axes of the conventional cell."]}, "run_times": {"this_calculation": ["The learned potential PET-OMat, first guess at the structure, which DFT may not use (100 atoms): 11 s on 4 vCPUs (AMD EPYC).", "VASP, vdW-DF-cx single point, 2 runs (100 atoms): 32 min (4 k-points, spin-polarised, light settings) and 45 min (2×2×2 k-mesh) on 32 vCPUs.", "The learned potential PET-OMat, finite-difference Hessian to precondition DFT's relaxation (100 atoms): 19 s on 4 vCPUs (AMD EPYC).", "VASP, vdW-DF-cx relaxation (100 atoms, 4 k-points, 4 steps): 2.0 h on 32 vCPUs (Intel Xeon).", "VASP, vdW-DF-cx single point with band energies (100 atoms, 4 k-points, bands at 39 k-points): 2.9 h on 32 vCPUs (Intel Xeon).", "Together these used 198 vCPU-hours."]}}